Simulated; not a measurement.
{"formula": "C10H12AgN5O3", "space_group": "C2/c", "property": "electric field gradients and quadrupole couplings", "method": {"name": "r²SCAN+rVV10", "program": "dft", "known_error": "In our tests on 74 crystals, 83 quadrupole couplings of various elements lay typically 10% from the measured ones, and within 25% four times in five, though small ones can be far off."}, "notes": ["The gradients are for atoms at rest. Vzz is the tensor's principal value of largest size. A coupling is the size of eQVzz/h, for the isotope's tabulated quadrupole moment Q (Stone, IAEA, INDC(NDS)-0833, 2021). A site's number counts its element's sites in the structure's order.", "Our tests had no ²H, and no ¹⁴N in a molecule. Where water or a CH₃, NH₃ or NH₄ group turns, a measured coupling is an average, and can be far smaller.", "The remaining notes are on the crystal's structure and ground state.", "r²SCAN+rVV10 puts Cu's and Ag's filled d levels too high, so such a compound's gap is typically 0.6 to 1.1 eV too narrow, and can close."], "caution": "Some of these results are doubtful; see the notes after them.", "structure": {"cell": {"a": 6.959, "b": 11.959, "c": 14.774, "beta": 94.24}, "sites": [["Ag", "4e", 0, 0.1073, 0.25], ["C", "8f", 0.0007, 0.1951, 0.4408], ["C", "8f", 0.0299, 0.2021, 0.5335], ["C", "8f", 0.1548, 0.1257, 0.5806], ["C", "8f", 0.2054, 0.0451, 0.435], ["C", "8f", 0.2441, 0.0456, 0.5276], ["O", "4e", 0, 0.509, 0.25], ["O", "8f", 0.1298, 0.3334, 0.7954], ["N", "4e", 0, 0.6143, 0.25], ["N", "8f", 0.0851, 0.1181, 0.3902], ["N", "8f", 0.1856, 0.1269, 0.6716], ["H", "8f", 0.0422, 0.2661, 0.9298], ["H", "8f", 0.0957, 0.2531, 0.0961], ["H", "8f", 0.1417, 0.1928, 0.7077], ["H", "8f", 0.1599, 0.4837, 0.9402], ["H", "8f", 0.211, 0.4239, 0.2988], ["H", "8f", 0.2281, 0.4835, 0.1066]], "relaxed_in": "r²SCAN+rVV10", "starting_structure": "a measured one from the Crystallography Open Database"}, "values": {"sites": {"Ag": {"Vzz_1e21_V_per_m2": -24.5, "asymmetry": 0.31}, "C1": {"Vzz_1e21_V_per_m2": 2.76, "asymmetry": 0.88}, "C2": {"Vzz_1e21_V_per_m2": 1.75, "asymmetry": 0.37}, "C3": {"Vzz_1e21_V_per_m2": 3.41, "asymmetry": 0.78}, "C4": {"Vzz_1e21_V_per_m2": 2.72, "asymmetry": 0.88}, "C5": {"Vzz_1e21_V_per_m2": 1.64, "asymmetry": 0.37}, "O1": {"Vzz_1e21_V_per_m2": 21.8, "asymmetry": 0.76, "isotope": "17O", "quadrupole_coupling_size_MHz": 13.5, "highest_NQR_line_MHz": 3.71}, "O2": {"Vzz_1e21_V_per_m2": 21.2, "asymmetry": 0.89, "isotope": "17O", "quadrupole_coupling_size_MHz": 13.1, "highest_NQR_line_MHz": 3.53}, "N1": {"Vzz_1e21_V_per_m2": -0.59, "asymmetry": 0.45, "Vzz_axis": "at 90° to its shortest bond (to O)", "isotope": "14N", "quadrupole_coupling_size_MHz": 0.293, "highest_NQR_line_MHz": 0.253}, "N2": {"Vzz_1e21_V_per_m2": -4.56, "asymmetry": 0.48, "Vzz_axis": "at 58° to its shortest bond (to C)", "isotope": "14N", "quadrupole_coupling_size_MHz": 2.25, "highest_NQR_line_MHz": 1.96}, "N3": {"Vzz_1e21_V_per_m2": -7.51, "asymmetry": 0.32, "Vzz_axis": "at 83° to the line to its nearest atom, an H", "isotope": "14N", "quadrupole_coupling_size_MHz": 3.71, "highest_NQR_line_MHz": 3.08}, "H1": {"Vzz_1e21_V_per_m2": 2.84, "asymmetry": 0.08, "isotope": "2H", "quadrupole_coupling_size_MHz": 0.196, "highest_NQR_line_MHz": 0.151}, "H2": {"Vzz_1e21_V_per_m2": 2.85, "asymmetry": 0.08, "isotope": "2H", "quadrupole_coupling_size_MHz": 0.197, "highest_NQR_line_MHz": 0.152}, "H3": {"Vzz_1e21_V_per_m2": 3.52, "asymmetry": 0.17, "isotope": "2H", "quadrupole_coupling_size_MHz": 0.243, "highest_NQR_line_MHz": 0.193}, "H4": {"Vzz_1e21_V_per_m2": 2.87, "asymmetry": 0.09, "isotope": "2H", "quadrupole_coupling_size_MHz": 0.198, "highest_NQR_line_MHz": 0.153}, "H5": {"Vzz_1e21_V_per_m2": 3.24, "asymmetry": 0.19, "isotope": "2H", "quadrupole_coupling_size_MHz": 0.224, "highest_NQR_line_MHz": 0.179}, "H6": {"Vzz_1e21_V_per_m2": 2.83, "asymmetry": 0.08, "isotope": "2H", "quadrupole_coupling_size_MHz": 0.196, "highest_NQR_line_MHz": 0.151}}}, "ground_state": {"method": "r²SCAN+rVV10", "program": "dft", "energy_above_hull_meV_per_atom": 309, "magnetic_order": "none"}, "notes_on_the_results": {"notes": ["By Löwdin's projections, N1's p orbital along the axis of Vzz holds 1.17 electrons, and the two across it 0.98 each on average; N2's p orbital along the axis of Vzz holds 1.52 electrons, and the two across it 1.24 each on average; N3's p orbital along the axis of Vzz holds 1.68 electrons, and the two across it 1.29 each on average. These counts move charge from anions to cations, so they compare only between sites with like neighbours, and to about 0.03 electron. In our tests such counts followed large changes of a gradient, but not always those of about 10%.", "Where the asymmetry is near 1, Vzz's sign and axis say little.", "The remaining notes are on the crystal's structure and ground state.", "Its volume ends 7% smaller than in the measured structure from which it began. The calculation leaves out thermal and zero-point expansion."]}, "run_times": {"this_property": ["r²SCAN+rVV10 single point with electric field gradients (62 atoms, 75 k-points): 14 s on 16 vCPUs (AMD EPYC).", "r²SCAN+rVV10 single point (62 atoms, 75 k-points): 34 s on 16 vCPUs (Intel Xeon).", "Together these used 13 vCPU-minutes."]}}